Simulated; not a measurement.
{"formula": "Ba3MgTa2O9", "space_group": "P-3m1", "property": "relaxed structure and ground state", "method": {"name": "MS2", "program": "VASP 6.6.1", "in_general": "The crystal is relaxed with density functional theory in VASP, a plane-wave PAW code, using MS2, a meta-GGA functional, with spin. DFT starts from a learned potential's guess (PET-MAD or PET-OMat) where that lies near the starting structure, and from the starting structure too where the guess goes far. A few collinear magnetic orders are tried wherever a moment survives, and the relaxation keeps the starting symmetry unless such an order lowers it. All this is at 0 K, for perfectly ordered crystals, without zero-point energy, spin–orbit coupling, a Hubbard U or long-range dispersion forces. VASP gives the energies, forces and stresses, and our own optimiser moves the atoms and the cell, with the stress corrected for the finite cutoff. In our tests, runs on one structure settled in states up to 0.17 eV per atom apart, and volumes were up to 8% too small."}, "values": {"volume_Å3_per_atom": 13.59, "density_g_per_cm3": 7.68, "formation_energy_eV_per_atom": -3.116, "band_gap_eV": 3.63, "least_direct_gap_eV": 3.82, "magnetic_order": "none"}, "structure": {"cell": {"a": 5.764, "c": 7.082}, "sites": [["Ba", "1a", 0, 0, 0], ["Ba", "2d", "1/3", "2/3", 0.3361], ["Mg", "1b", 0, 0, 0.5], ["Ta", "2d", "1/3", "2/3", 0.8229], ["O", "3e", 0.5, 0, 0], ["O", "6i", 0.1715, 0.8285, 0.6748]], "relaxed_in": "MS2", "starting_structure": "a measured one from the Crystallography Open Database", "before_relaxation": {"space_group": "P-3m1", "cell": {"a": 5.774, "c": 7.094}, "sites": [["Ba", "1a", 0, 0, 0], ["Ba", "2d", "1/3", "2/3", 0.335], ["Mg", "1b", 0, 0, 0.5], ["Ta", "2d", "1/3", "2/3", 0.8224], ["O", "3e", 0.5, 0, 0], ["O", "6i", 0.1708, 0.8292, 0.6748]]}}, "measured": ["Measured at an unlisted temperature: a = 5.774 Å and c = 7.094 Å (Lufaso, Chemistry of Materials, 2004; COD 4000400). The relaxed volume is 0.5% smaller. In the measured cell, the relaxed fractional coordinates put every atom within 0.01 Å of its measured place."], "notes_on_the_results": {"notes": ["Relaxed Ba₃MgTa₂O₉: space group P-3m1, 15 atoms in the primitive cell, 13.59 Å³ per atom, 7.68 g/cm³", "Neighbours: Ba1 has 12 O (6 at 2.87 and 6 at 2.88 Å) [BaO₁₂ cuboctahedron]. Ba2 has 12 O (6 at 2.88, 3 at 2.89 and 3 at 2.90 Å) [BaO₁₂ cuboctahedron]. Mg has 6 O at 2.11 Å [MgO₆ octahedron]. Ta has 6 O (3 at 1.93 and 3 at 2.08 Å) [TaO₆ octahedron]. O1 has 2 Ta at 2.08 Å (180° apart) and 4 Ba (2 at 2.88 and 2 at 2.90 Å). O2 has 1 Ta at 1.93 Å, 1 Mg at 2.11 Å and 4 Ba (1 at 2.87, 2 at 2.88 and 1 at 2.89 Å). The shortest Ba–Ta distance is 3.45 Å and Ba–Mg 3.52 Å.", "Formation energy: −3.116 eV per atom, from bcc Ba (space group Im-3m), hcp Mg (space group P6_3/mmc), bcc Ta (space group Im-3m) and O₂ molecules.", "Magnetism: no moments survive from a start with parallel spins.", "Band gap (MS2): 3.63 eV, indirect, from A to Γ. The least direct gap is 3.82 eV, at Γ."]}, "run_times": {"this_calculation": ["VASP, MS2 single point, 2 runs (15 atoms): 4.0 min (36 k-points, spin-polarised, light settings) and 4.0 min (5×5×5 k-mesh) on 4 vCPUs (AMD EPYC).", "The learned potential PET-OMat, finite-difference Hessian to precondition DFT's relaxation (15 atoms): 13 s on 4 vCPUs (AMD EPYC).", "VASP, MS2 relaxation (15 atoms, 36 k-points, 3 steps): 2.1 min on 16 vCPUs (AMD EPYC).", "VASP, MS2 single point with band energies (15 atoms, 4×4×4 k-mesh, bands at 46 k-points): 2.7 min on 16 vCPUs (AMD EPYC).", "Together these used 1.8 vCPU-hours."]}}